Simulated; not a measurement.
{"formula": "LaIr3", "space_group": "R-3m", "property": "a structure, formation energy and energy above competing phases from up to four learned potentials", "method": {"name": "a look by learned potentials, starting from the crystal as relaxed in r²SCAN", "program": "UPET 0.3.1; MACE 0.3.16; ASE 3.30", "run_in": "the learned potential PET-MAD", "as_run": ["Learned potentials relaxed the crystal again, with its symmetry kept, so the structure and all values here come from their relaxations and not from DFT's. They give no moments and no gap. This is PET-MAD's structure."], "in_general": "Up to four learned potentials, and not DFT, relax the crystal, its elements and its likeliest competing phases: PET-MAD 1.6 and PET-OMATPES, which learned r²SCAN, and PET-OMat and MACE-MPA-0, which learned PBE. The first that suits it gives the values. None has dispersion or tells magnetic orders apart. For nine in ten dense, nonmagnetic crystals, volume was within 1% of r²SCAN's, and energy above competing phases within 25 meV per atom. ASE relaxes each structure, and our own scripts compare their energies. A gas is taken as a solid, with a fixed correction to r²SCAN's gas in the potentials that learned that functional."}, "notes": ["potential | learned from | space group | volume (Å³ per atom) | formation energy (eV per atom) | height above the lowest mixture (meV per atom) | height above the formula's lowest other listed structure (meV per atom)", "Fixed settings of the potentials' relaxations of a crystal and its competing phases, unless a run says otherwise: BFGS moves the atoms and the cell together, in steps of up to 0.15 Å, until the forces are under 0.003 eV/Å or ten energies in a row lie within 0.04 meV per atom. It stops after 300 steps, or fewer in a cell of over 20 atoms, and has then settled only if its energy moved by under 2 meV per atom in the last fifth of those steps."], "values": {"volume_in_a_learned_potential_at_its_own_relaxed_structure_in_Å³_per_atom": 18.67, "formation_energy_in_a_learned_potential_at_its_own_relaxed_structures_in_eV_per_atom": -0.534, "energy_above_competing_phases_in_a_learned_potential_at_its_own_relaxed_structures_in_meV_per_atom": 7}, "structure": {"cell": {"a": 5.388, "c": 26.555}, "sites": [["La", "3a", 0, 0, 0], ["La", "6c", 0, 0, 0.1395], ["Ir", "3b", 0, 0, 0.5], ["Ir", "6c", 0, 0, 0.3313], ["Ir", "18h", 0.164, 0.836, 0.4133]], "relaxed_in": "r²SCAN", "starting_structure": "a calculated one from the Materials Project"}, "notes_on_the_results": {"notes": ["Learned potentials relaxed the crystal again, with its symmetry kept, so the structure and all values here come from their relaxations and not from DFT's. They give no moments and no gap. This is PET-MAD's structure.", "Relaxed LaIr₃: space group R-3m, 12 atoms in the primitive cell, 18.67 Å³ per atom, 15.91 g/cm³", "{\"group\": \"R-3m\", \"cell\": {\"a\": 5.414, \"c\": 26.477}, \"sites\": [[\"La\", \"3a\", 0, 0, 0], [\"La\", \"6c\", 0, 0, 0.1388], [\"Ir\", \"3b\", 0, 0, 0.5], [\"Ir\", \"6c\", 0, 0, 0.3317], [\"Ir\", \"18h\", 0.1644, 0.8356, 0.4133]]}", "Neighbours: La1 has 18 Ir (6 at 3.13 and 12 at 3.44 Å) and 2 La at 3.67 Å. La2 has 12 Ir (6 at 3.12, 3 at 3.21 and 3 at 3.42 Å) and 4 La (3 at 3.46 and 1 at 3.67 Å). Ir1 has 6 Ir at 2.77 Å and 6 La at 3.21 Å [icosahedron]. Ir2 has 9 Ir (3 at 2.61, 3 at 2.65 and 3 at 3.13 Å) and 3 La at 3.13 Å. Ir3 has 7 Ir at 2.61 to 2.77 Å and 5 La (2 at 3.12, 1 at 3.42 and 2 at 3.44 Å) [icosahedron].", "PET-MAD | r²SCAN | R-3m | 18.67 | −0.534 | 7 | −1", "PET-OMATPES | r²SCAN | R-3m | 18.58 | −0.598 | −2 | −1", "PET-OMat | PBE | R-3m | 18.80 | −0.537 | 7 | 0", "MACE-MPA-0 | PBE | R-3m | 18.94 | −0.540 | 2 | −2", "Each potential's energies are on its own scale. It relaxed the elements too, and the listed phases that were likeliest to compete: 4 compounds of other formulas and one other structure of this formula. In PET-MAD the energy above these competing phases is 7 meV per atom, which is the height above the mixture. The crystal lies within 5 meV per atom of the lowest other listed structure in that potential, which counts as a tie.", "In PET-MAD, the lowest mixture is 50% LaIr₂ (from the Materials Project, space group Fd-3m) and 50% LaIr₅ (structure by analogy, space group Imma), by atoms. In PET-OMATPES, PET-OMat and MACE-MPA-0, it is 75% LaIr₂ (from the Materials Project, space group Fd-3m) and 25% elemental Ir (space group Fm-3m), by atoms. In each potential, the formula's lowest other listed structure is LaIr₃ (structure by analogy, space group P6_3/mmc).", "Relaxing the crystal took 11 steps in PET-MAD, 10 steps in PET-OMATPES (from PET-MAD's result), 7 steps in PET-OMat and 10 steps in MACE-MPA-0."]}, "run_times": {"this_calculation": ["The learned potentials MACE-MPA-0, PET-MAD, PET-OMat and PET-OMATPES, relaxation in each, 10 runs: from 14 s (12 atoms) to 41 s (4 atoms) on 4 vCPUs, summing to 4.6 min."]}}